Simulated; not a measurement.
{"formula": "KLiTiO3", "space_group": "Cmcm", "property": "band gap", "method": {"name": "HSE06, without phonons or spin–orbit coupling, but for the values that name the coupling", "program": "dft"}, "notes": ["HSE06's band edges were sought on its k-mesh, at points where the ground state's bands lie at or near their edges, and where its own levels pointed to a narrower gap. So a place that symmetry doesn't fix is usually taken from those bands, and is only rough.", "Coordinates of k are in the reciprocal axes of the conventional cell."], "structure": {"cell": {"a": 5.492, "b": 10.126, "c": 5.398}, "sites": [["K", "4c", 0, 0.2296, 0.25], ["Li", "4c", 0, 0.9298, 0.25], ["Ti", "4c", 0, 0.5576, 0.25], ["O", "4c", 0, 0.7308, 0.25], ["O", "8e", 0.2675, 0, 0]], "relaxed_in": "r²SCAN", "starting_structure": "a calculated one, made by putting other elements into a structure from the Materials Project or the Crystallography Open Database and relaxing it with the learned potential PET-OMat"}, "values": {"band_gap_eV": 5.17, "gap_type": "indirect", "valence_top_at": "near k = (0.44, 0, 0)", "conduction_bottom_at": "Γ", "least_direct_gap_eV": 5.29, "least_direct_gap_at": "zone-boundary point k = (0, 1, 0)", "band_gap_with_spin_orbit_eV": 5.17}, "ground_state": {"method": "r²SCAN", "program": "dft", "energy_above_hull_meV_per_atom": 2, "band_gap_eV": 3.92, "magnetic_order": "none"}, "notes_on_the_results": {"notes": ["Spin–orbit coupling doesn't change the gap in r²SCAN on this structure, and so is taken not to change HSE06's."], "on_the_method": {"known_error": "In our tests on 35 oxides of early transition metals to which it gave over 4 eV, HSE06's gap was always wider than the measured one, mostly an edge of absorption, by 1.0 eV on average."}}, "run_times": {"this_property": ["HSE06 single point with band energies (12 atoms, 36 k-points, bands at 7 k-points): 10 s on 16 vCPUs (AMD EPYC).", "r²SCAN+SOC single point with band energies (12 atoms, 72 k-points, with a search for the band edges over many further k-points): 7 s on 16 vCPUs (AMD EPYC).", "Together these used 4.5 vCPU-minutes.", "Of these, the runs added for a study of the band edges with spin–orbit coupling (methods run: r²SCAN+SOC) used 1.9 vCPU-minutes.", "A calculation may also rest on runs that weren't added for it."]}}